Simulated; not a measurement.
{"formula": "C38H22Br2N2O6Zn", "space_group": "P-1", "property": "spin–orbit splittings at the band edges", "method": {"name": "r²SCAN with spin–orbit coupling", "program": "dft", "known_error": "In our tests on 11 semiconductors with no atom heavier than tellurium, r²SCAN's split-off energies were typically 5% under the measured ones (in Carrier and Wei, arXiv:cond-mat/0403409), while its gaps are usually too narrow, and its spin splittings have had only one test against measurement (Sakano et al., arXiv:1205.3005)."}, "notes": ["The bands, and so the gap, were made self-consistent with spin–orbit coupling, with no atom moved.", "The crystal has an inversion, which with time reversal keeps every level twofold, so no band's spins are split.", "Coordinates of k are in the reciprocal axes of the conventional cell."], "caution": "The crystal's structure or ground state is in some doubt; see the notes after the results.", "values": {"r²SCAN_gap_without_the_coupling_eV": 1.61, "r²SCAN_gap_with_the_coupling_eV": 1.61, "valence_top_at": "zone-boundary point k = (0.5, 0, 0)", "conduction_bottom_at": "zone-boundary point k = (0, 0, 0.5)", "valence_spin_splitting_meV": 0, "valence_spin_splitting_coefficient_α_eV_Å": 0, "conduction_spin_splitting_meV": 0, "conduction_spin_splitting_coefficient_α_eV_Å": 0}, "structure": {"cell": {"a": 7.86, "b": 9.475, "c": 11.017, "alpha": 106.05, "beta": 103.69, "gamma": 98.89}, "sites": [["N", "2i", 0.274, 0.1148, 0.0276], ["H", "2i", 0.0218, 0.3426, 0.388], ["H", "2i", 0.1044, 0.5968, 0.0556], ["H", "2i", 0.1969, 0.3756, 0.1084], ["H", "2i", 0.2044, 0.1599, 0.8521], ["H", "2i", 0.2313, 0.7116, 0.9376], ["H", "2i", 0.3066, 0.148, 0.6607], ["H", "2i", 0.3096, 0.8138, 0.7667], ["H", "2i", 0.3551, 0.4021, 0.3384], ["H", "2i", 0.3726, 0.0797, 0.2057], ["H", "2i", 0.4077, 0.6471, 0.5183], ["H", "2i", 0.4839, 0.7186, 0.1302], ["Zn", "1a", 0, 0, 0], ["C", "2i", 0.0706, 0.1259, 0.2965], ["C", "2i", 0.0778, 0.2511, 0.4082], ["C", "2i", 0.1395, 0.8697, 0.2201], ["C", "2i", 0.1432, 0.0026, 0.3239], ["C", "2i", 0.1628, 0.2578, 0.5339], ["C", "2i", 0.17, 0.6049, 0.1561], ["C", "2i", 0.199, 0.7419, 0.2558], ["C", "2i", 0.2255, 0.0158, 0.4575], ["C", "2i", 0.2377, 0.1415, 0.5613], ["C", "2i", 0.2239, 0.4828, 0.1858], ["C", "2i", 0.2837, 0.7551, 0.3867], ["C", "2i", 0.311, 0.8977, 0.493], ["C", "2i", 0.3157, 0.1703, 0.9362], ["C", "2i", 0.312, 0.4976, 0.316], ["C", "2i", 0.3418, 0.6332, 0.4161], ["C", "2i", 0.3706, 0.7567, 0.9464], ["C", "2i", 0.4084, 0.1243, 0.1324], ["C", "2i", 0.4128, 0.814, 0.8515], ["C", "2i", 0.4902, 0.2371, 0.9461], ["O", "2i", 0.0034, 0.1333, 0.1819], ["O", "2i", 0.0869, 0.8529, 0.0992], ["O", "2i", 0.4009, 0.9186, 0.6066], ["Br", "2i", 0.1939, 0.4349, 0.6783]], "relaxed_in": "r²SCAN+rVV10", "starting_structure": "a measured one from the Crystallography Open Database"}, "ground_state": {"method": "r²SCAN+rVV10", "program": "dft", "energy_above_hull_meV_per_atom": 263, "magnetic_order": "none"}, "notes_on_the_results": {"notes": ["Without the coupling, the valence edge at the zone-boundary point k = (0.5, 0, 0) has three levels within 203 meV. With it, the second pair of levels there lies 170 meV lower than the first, and the third 202 meV lower. The closest fit to one threefold level has a split-off energy of under 1 meV. That doesn't count as a value, since unrelated levels can fit so small an energy by chance.", "Without the coupling, the conduction edge isn't a threefold level that lies clear of the other bands, so it gets no split-off energy.", "The remaining notes are on the crystal's structure and ground state.", "Its volume ends 6% smaller than in the measured structure from which it began. The calculation leaves out thermal and zero-point expansion.", "In our tests on crystals of molecules, so narrow a gap in r²SCAN+rVV10 was typically 25 to 40% narrower than HSE06's, which may itself be too narrow."]}, "run_times": {"this_property": ["r²SCAN single point, 2 runs (71 atoms): 9 s (12 k-points) and 34 s (60 k-points) on 16 vCPUs.", "r²SCAN single point with band energies, 3 runs (71 atoms, 12 k-points): from 27 s (bands at 15 k-points) to 91 s (bands at 66 k-points) on 16 vCPUs (Intel Xeon), summing to 2.5 min.", "r²SCAN+SOC single point with band energies (71 atoms, 12 k-points, with a search for the band edges over many further k-points): 96 s on 16 vCPUs (Intel Xeon).", "Together these used 78 vCPU-minutes."]}}